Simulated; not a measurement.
{"formula": "La2Ni3As4", "space_group": "P-4m2", "property": "orbital make-up of the electronic states", "method": {"name": "r²SCAN, with Löwdin's projections of the states", "program": "our DFT code", "known_error": "In our tests on 61 crystals, our DFT code and VASP agreed within 0.05 eV on a centre and 1 point on a share nine times in ten, but another choice of orbitals often changes a share by 10 to 60% of itself, and typically moves a centre by 0.1 eV, or by 0.3 for an early metal's d and 0.7 for a metal's p."}, "notes": ["Our DFT code projects the states on free atoms' orbitals, made orthogonal by Löwdin's method, and our own script averages over energy, so counts and shares are approximate.", "A shell's centre is the mean energy of the middle 80% of its filled states, over all its element's atoms, and its marks are the means around their 10% and 90% points. Its count includes its share of the bonds, so a formally empty shell has one too.", "Energies are from the Fermi level, and states are counted down to −12 eV, or −17 for La 5d, As 4s and As 4p. A shell may have gaps between its marks, so its centre is a mean and needn't be a level. Weight in a distant band can pull a mark far out, and the centre too.", "Densities of states are of both spins, and are converged to about 5%, except beside narrow peaks and in dips. Those at the Fermi level are averaged over about 0.1 eV, so beside a steep edge they take in its tail.", "The rest of the states lies in shells that aren't named, such as most elements' outer s, or in no orbital, as between the atoms. Most metals' empty p shells aren't projected on, so their neighbours' counts and shares take in part of that weight.", "The d shell of La is wide enough to take in part of the neighbours' states, so its weight in the filled states and at the Fermi level can be too high.", "The f shell of La is empty in the free atom, so its count is mixed in from other states, and its weight in the filled states and at the Fermi level depends much on the projection."], "values": {"filled_shells": {"La 5d": {"electrons_per_atom": 2.2, "centre_eV": null, "lower_mark_eV": null, "upper_mark_eV": -0.6}, "La 4f": {"electrons_per_atom": 0.2, "centre_eV": -1.91, "lower_mark_eV": -5.4, "upper_mark_eV": -0.2}, "Ni 3d": {"electrons_per_atom": 8.9, "centre_eV": -2.02, "lower_mark_eV": -3.8, "upper_mark_eV": -0.7}, "As 4s": {"electrons_per_atom": 1.6, "centre_eV": -11.51, "lower_mark_eV": -12.7, "upper_mark_eV": -7.5}, "As 4p": {"electrons_per_atom": 3.6, "centre_eV": -3.8, "lower_mark_eV": -6.0, "upper_mark_eV": -1.1}}, "states_at_the_fermi_level_per_eV_per_atom": 0.42, "mean_states_per_eV_per_atom_in_ranges_from_the_fermi_level": {"−1.5 to 0 eV": 0.84, "−0.3 to 0 eV": 0.47, "0 to 0.3 eV": 0.35, "0 to 1.5 eV": 0.4}, "shares_at_the_fermi_level_percent": {"Ni 3d": 42, "As 4p": 27, "La 5d": 18, "La 4f": 5, "As 4s": 2, "the rest": 5}, "states_at_the_fermi_level_per_eV_per_atom_of_its_element": {"La 5d": 0.34, "La 4f": 0.097, "Ni 3d": 0.54, "As 4s": 0.022, "As 4p": 0.26}}, "structure": {"cell": {"a": 4.149, "c": 9.754}, "sites": [["La", "2g", 0, 0.5, 0.2634], ["Ni", "1a", 0, 0, 0], ["Ni", "1b", 0.5, 0.5, 0], ["Ni", "1c", 0.5, 0.5, 0.5], ["As", "2g", 0, 0.5, 0.6138], ["As", "2g", 0, 0.5, 0.8842]], "relaxed_in": "r²SCAN", "starting_structure": "a calculated one, made by putting other elements into a structure from the Materials Project or the Crystallography Open Database and relaxing it with the learned potential PET-OMat"}, "ground_state": {"method": "r²SCAN", "program": "our DFT code", "energy_above_hull_meV_per_atom": 32, "magnetic_order": "none"}, "notes_on_the_results": {"notes": ["Part of La 5d lies far down, among the s bands, which pull its lower mark down to −9.7 eV, and can pull its centre too, which comes out at −3.04 eV, so neither is given as a value.", "Within 1.5 eV of the Fermi level the density of states, per eV and atom and averaged over about 0.1 eV, is highest (1.65) at −0.80 eV. It stays above half of that from −0.97 to −0.63 eV. Within 1.5 eV of the Fermi level it is lowest (0.22) at +0.40 eV."]}, "run_times": {"this_property": ["Our DFT code, r²SCAN single point with density of states (9 atoms, 324 k-points, 1,792-point k-mesh for the density of states): 31 s on 16 vCPUs (AMD EPYC)."]}}